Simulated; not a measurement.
{"formula": "V7Si", "space_group": "I4/mmm", "property": "relaxed structure and formation energy", "method": {"name": "r²SCAN", "program": "dft", "known_error": "On magnetic metals in our tests, it missed measured formation enthalpies by 0.08 eV per atom and volumes by 2% on average. Its competing phases and elements may have used any of our builds. Put on one zero, their energies agreed within 0.13 meV per atom in nine of ten, but about one magnetic run in fifty ended in another state."}, "notes": ["A learned potential took the relaxation's first steps, and DFT finished it. No distortion of lower symmetry was looked for, except any that an order of spins or orbitals brings, so the crystal may be unstable against one.", "In our tests the cohesive energies of 22 transition metals missed by 0.4 eV per atom on average, and a compound carries its elements' errors in proportion.", "The states at the Fermi level are averaged over about 0.1 eV.", "A label such as V1 counts that element's sites, in the structure's order.", "Our list of phases has no other structure of this formula, so none was compared."], "caution": "Some of these results are doubtful; see the notes after them.", "values": {"formation_energy_eV_per_atom": null, "energy_above_hull_meV_per_atom": null, "cohesive_energy_eV_per_atom": 4.87, "band_gap_eV": 0.0, "states_at_fermi_level_per_eV_per_atom": 1.3, "unenhanced_sommerfeld_coefficient_mJ_per_K2_per_mol_of_atoms": 3.06, "density_g_per_cm3": 6.04, "volume_Å3_per_atom": 13.21, "magnetic_order": "antiferromagnetic", "kind_of_order_is_decided_in_this_method": false, "net_moment_μB_per_formula_unit": 0.0, "dimensions_of_bonding": 3, "is_polar": false, "nearest_neighbours_Å": {"V–V": 2.55, "V–Si": 2.6}, "neighbours": {"V1": "10 V (8 at 2.60 and 2 at 2.99 Å) and 4 Si at 2.98 Å", "V2": "13 V (8 at 2.55 to 2.56 and 5 at 2.98 to 2.99 Å) and 1 Si at 2.97 Å", "V3": "12 V at 2.55 to 3.05 Å and 2 Si at 2.60 Å", "Si": "14 V (8 at 2.60, 2 at 2.97 and 4 at 2.98 Å)"}, "lowest_mixture_of_other_formulas": null, "energy_above_that_mixture_meV_per_atom": null}, "structure": {"cell": {"a": 4.212, "c": 11.91}, "sites": [["V", "2a", 0, 0, 0], ["V", "4e", 0, 0, 0.2507], ["V", "8g", 0, 0.5, 0.128], ["Si", "2b", 0, 0, 0.5]], "relaxed_in": "r²SCAN", "before_relaxation": {"source": "a calculated one from the Alexandria database", "space_group": "I4/mmm", "cell": {"a": 4.233, "c": 11.896}, "sites": [["V", "2a", 0, 0, 0], ["V", "4e", 0, 0, 0.2517], ["V", "8g", 0, 0.5, 0.1277], ["Si", "2b", 0, 0, 0.5]]}}, "notes_on_the_results": {"notes": ["The relaxed crystal is itself among the listed phases, one from Alexandria.", "The magnetic order is undecided, since the lowest states are too close to rank with confidence. DFT often gives a metal weak moments that the real one lacks, so this one's may not be real."]}, "run_times": {"relaxation_and_ground_state": ["The learned potential PET-OMat, first guess at the structure, which DFT may not use (8 atoms): 9 s on 4 vCPUs (AMD EPYC).", "r²SCAN single point, 19 runs: from 5 s (8 atoms, 288 k-points, light settings) to 53 s (8 atoms, 864 k-points) on 4 vCPUs, summing to 5.9 min.", "r²SCAN relaxation, 5 runs (8 atoms, 400 k-points): from 16 s (6 steps) to 1.9 min (spin-polarised, 6 steps) on 4 vCPUs (Intel Xeon), summing to 5.5 min.", "r²SCAN single point, 2 runs (8 atoms, 288 k-points, spin-polarised, light settings): 3.7 to 6.0 min each on 4 vCPUs.", "r²SCAN single point with band energies (8 atoms, 864 k-points, bands at 328 k-points, spin-polarised): 3.2 min on 4 vCPUs (Intel Xeon).", "Together these used 98 vCPU-minutes."]}}